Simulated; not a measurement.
{"formula": "Rb2ZrF6", "space_group": "P-3m1", "property": "Seebeck coefficient against doping and temperature", "of": {"carriers": "electrons"}, "method": {"name": "Boltzmann equation at a constant relaxation time, on r²SCAN's bands with spin–orbit coupling", "program": "The DFT code and BoltzTraP2 26.3.1", "known_error": "In our only tests with gaps over 1 eV in r²SCAN, on three oxides and TiCoSb, whose gaps reach 2.2 eV, it fell short of all 14 measured coefficients, typically by a third."}, "notes": ["BoltzTraP2 interpolated the bands from 49 k-points that symmetry leaves distinct, and misses further points near the edges by about 2 meV.", "Each mass is that of one parabolic band with as many electrons and the same conductivity or Seebeck coefficient.", "The values without an axis are for grains of all orientations side by side.", "While one sign of carrier conducts, the coefficient depends on how the relaxation time changes with energy, and not on its length. The second set of values has scattering in proportion to the density of states, which in doped crystals missed measurements by more, nearly always falling short, and sometimes had the wrong sign.", "Doping only moves the Fermi level in the static crystal's bands, which is crude at 10²¹ per cm³. Phonon drag and polarons are left out, and whether the crystal can be so doped or so heated isn't calculated.", "The remaining notes are on the crystal's structure and ground state.", "The gap of a halide in r²SCAN is typically 25 to 35% too narrow, by our tests."], "caution": "Some of these results are doubtful; see the notes after them.", "structure": {"cell": {"a": 6.124, "c": 4.766}, "sites": [["Rb", "2d", "1/3", "2/3", 0.3019], ["Zr", "1a", 0, 0, 0], ["F", "6i", 0.1592, 0.8408, 0.7691]], "relaxed_in": "r²SCAN", "starting_structure": "a measured one from the Crystallography Open Database"}, "values": {"net_doping_per_cm3": [1e+18, 1e+19, 1e+20, 1e+21], "seebeck_coefficient_microvolt_per_K": {"300 K": [-727, -529, -334, -160], "600 K": [-818, -620, -422, -227], "900 K": [-853, -655, -456, -258]}, "seebeck_coefficient_with_scattering_by_density_of_states_microvolt_per_K": {"300 K": [-637, -439, -245, -77], "600 K": [-750, -552, -355, -163], "900 K": [-805, -607, -409, -212]}, "seebeck_coefficient_by_axis_microvolt_per_K": {"a": {"300 K": [-705, -507, -312, -144], "600 K": [-824, -626, -428, -238], "900 K": [-866, -668, -470, -273]}, "c": {"300 K": [-744, -546, -350, -170], "600 K": [-815, -616, -418, -220], "900 K": [-844, -645, -447, -247]}}, "conductivity_over_relaxation_time_1e18_per_ohm_m_s": {"300 K": [0.0036, 0.036, 0.35, 2.9], "600 K": [0.0019, 0.019, 0.19, 1.7], "900 K": [0.0012, 0.012, 0.12, 1.1]}, "conductivity_over_relaxation_time_by_axis_1e18_per_ohm_m_s": {"a": {"300 K": [0.0023, 0.023, 0.22, 1.6], "600 K": [0.0011, 0.011, 0.11, 1.0], "900 K": [0.00075, 0.0075, 0.074, 0.7]}, "c": {"300 K": [0.0061, 0.061, 0.6, 5.4], "600 K": [0.0034, 0.034, 0.34, 3.1], "900 K": [0.0021, 0.021, 0.21, 1.9]}}, "fermi_level_above_the_conduction_band_bottom_eV": {"300 K": [-0.15, -0.1, -0.03, 0.04], "600 K": [-0.39, -0.27, -0.15, -0.02], "900 K": [-0.64, -0.46, -0.29, -0.1]}, "conductivity_mass_in_electron_masses": {"300 K": [7.9, 7.9, 8.1, 9.7], "600 K": [15, 15, 15, 16], "900 K": [24, 24, 24, 25]}, "seebeck_mass_in_electron_masses": {"300 K": [6.1, 6.1, 6.2, 6.7], "600 K": [6.2, 6.2, 6.2, 6.1], "900 K": [5.4, 5.4, 5.4, 5.2]}, "highest_power_factor_over_relaxation_time_1e10_W_per_m_K2_s": {"300 K": 7.4, "600 K": 8.9, "900 K": 7.4}, "doping_at_that_power_factor_per_cm3": {"300 K": 1e+21, "600 K": 1e+21, "900 K": 1e+21}, "seebeck_coefficient_at_that_power_factor_microvolt_per_K": {"300 K": -160, "600 K": -227, "900 K": -258}, "gap_of_these_bands_eV": 7.6}, "ground_state": {"method": "r²SCAN", "program": "dft", "energy_above_hull_meV_per_atom": 0, "magnetic_order": "none"}, "notes_on_the_results": {"notes": ["The electrons are so heavy that they may hop rather than move in bands, which the calculation assumes.", "The bands have a gap of 7.60 eV, against a gap of 7.61 eV without spin–orbit coupling.", "Within 0.3 eV of their bottom, the conduction bands have minima at Γ (one valley), at Γ (one valley, 0.09 eV higher) and at Γ (one valley, 0.16 eV higher).", "The highest power factor is sought among the dopings of 10¹⁷ to 10²¹ per cm³ that give the coefficient the carriers' own sign, and leave the Fermi level within 0.5 eV of the gap. At 300, 600 and 900 K it is still rising at one of those limits."]}, "run_times": {"this_property": ["r²SCAN+SOC single point with band energies, 2 runs (9 atoms, 80 k-points): 9 s (bands at 37 k-points) and 9 s (bands at 48 k-points) on 16 vCPUs (AMD EPYC).", "BoltzTraP2, band interpolation and Boltzmann transport (9 atoms, 16 bands, 49 irreducible k-points): 7 s on 4 vCPUs (AMD EPYC).", "BoltzTraP2, band interpolation and search for valleys (9 atoms, 16 bands, 49 irreducible k-points): 3 s on 4 vCPUs (AMD EPYC).", "Together these used 5.5 vCPU-minutes."]}}